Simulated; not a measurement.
{"formula": "MoCoGa", "space_group": "I4mm", "property": "magnetocrystalline anisotropy and orbital moments", "method": {"name": "r²SCAN with spin–orbit coupling, in the projected form, by second variation, summed by tetrahedra", "program": "dft", "known_error": "On 20 ferromagnetic metals in our tests, given their measured structures and orders, it had the measured easy direction for 16 and the anisotropy constant within a factor of two for 10, but another order can reverse its sign. r²SCAN has no unique form for spins that can tilt. On 60 random magnets with small cells, in the DFT code but with smearing, older PAW data and coarser k-meshes, the spin–orbit part in its multicollinear form, which we trust less, differed from the projected form's by a median of 21%, and had the other sign for 6. In the projected form, second variation came within 10% of self-consistent runs for 56 of the 58 of those that had both."}, "notes": ["The anisotropy is for 0 K, and includes the dipolar energy. We haven't tested the orbital moments against measurements.", "The remaining notes are on the crystal's structure and ground state.", "r²SCAN puts the magnetic metals Cr, Fe and Co too low in energy beside many of their compounds, so one that has been made can seem unstable, most of all where that element is among its competing phases.", "r²SCAN can give a metal moments that are too large, or that the real one lacks, and can choose the wrong order."], "values": {"anisotropy_constant_MJ_per_m3": 0.059, "anisotropy_energy_meV_per_magnetic_atom": 0.014, "easy_axis": "c", "direction_is_clear_of_the_k_point_error": true, "orbital_moments_μB": {"spins along c": {"Mo": -0.003, "Co": 0.038}, "spins along a": {"Mo": 0.006, "Co": 0.042}}}, "structure": {"cell": {"a": 2.813, "c": 9.968}, "sites": [["Mo", "2a", 0, 0, 0], ["Co", "2a", 0, 0, 0.3374], ["Ga", "2a", 0, 0, 0.691]], "relaxed_in": "r²SCAN", "starting_structure": "a calculated one from the Alexandria database"}, "ground_state": {"method": "r²SCAN", "program": "dft", "energy_above_hull_meV_per_atom": 103, "magnetic_order": "antiferromagnetic"}, "notes_on_the_results": {"notes": ["In the calculated order, spins are parallel out to 3.98 Å, and opposed in all of the Co–Co pairs at 5.37 Å and in none at 5.63 Å. The real crystal's pattern can be another.", "Spin–orbit coupling is added to the collinear state by second variation. In r²SCAN the spin moments within atomic spheres are Co ±1.08 μB.", "The easy axis is c. Spins at right angles to it, along a, cost 0.0144 meV per magnetic atom more, so K = 0.059 MJ/m³, to within about 0.023 from the k-points and how they are summed.", "In meV per magnetic atom, the energy along a less that along c is made of +0.0363 from spin–orbit coupling in second variation with smearing, −0.0057 from removing the smearing and −0.0162 from the dipolar fields between the atoms (without a sample's shape). Half the change in each element's spin–orbit energy is Mo +0.0036, Co +0.0259, Ga +0.0056. That splits what two elements cause together equally between them, and would add up to the first part if second order were exact.", "Orbital moments are means over a site's atoms, projected on orthogonalised (Löwdin) atomic orbitals, in second variation, and positive where parallel to the atom's spin.", "The dipolar part is summed over the spin density of the run without spin–orbit coupling. It leaves out each atom's field on itself, taking an atom to be all the points that lie nearest to it. With touching spheres as the atoms, it would be −0.0160 meV per magnetic atom, in place of −0.0162.", "In its projected form, r²SCAN sees the spin density only along the direction that is being tested, so a tilt of the spins away from that direction has no exchange field.", "The finest k-mesh has 5,408 points. The directions' energies are summed on it by tetrahedra, which have no smearing but converge more slowly with the k-mesh. The density, the spin and orbital moments and the elements' shares have a Gaussian smearing of 0.1 eV. The PAW data and the cutoff, of 561 eV, are the defaults of the DFT code."]}, "run_times": {"this_property": ["r²SCAN single point (6 atoms, 676 k-points, spin-polarised): 32 s on 4 vCPUs (Intel Xeon).", "NumPy and SciPy, dipolar sum over the spin density: 4 s on 4 vCPUs (Intel Xeon).", "r²SCAN single point with force-theorem magnetic anisotropy, continued from the converged state (6 atoms, 676 k-points, 5,408-point k-mesh for the non-self-consistent bands, spin-polarised): 4.7 min on 4 vCPUs (Intel Xeon).", "Together these used 21 vCPU-minutes."]}}